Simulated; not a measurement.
{"material": "MoSi2", "structure_type": "C11b", "space_group": "I4/mmm (139)", "method": "Plane-wave PAW DFT, on a perfect, fully ordered crystal. r²SCAN, PBEsol and RPBE each relaxed it at 0 K within its space group, and searched its primitive cell for a lower electronic or magnetic state. Each keeps its own lattice. The main method is r²SCAN, whose lattice and moments any further method takes, with no such search. Spin–orbit coupling is left out unless it's named. The linearised Boltzmann equation was solved with harmonic phonons and their couplings from density-functional perturbation theory. It leaves out thermal expansion, anharmonicity, defects, and scattering by other electrons or by spins. A mean resistivity is that of the mean conductivity. A mean free path is the Fermi surface's ρλ over the resistivity, unless it's weighted by the current.", "lab_check": "This method missed its lab check. At room temperature the main method differed from the measured phonon-limited resistivities of 10 compounds by a factor of 1.6 on average (7 too low). Studies of one compound can differ by 70%. It differed from 16 less certain values, most of which include defects' resistance, by a factor of 1.9 on average (15 too low).", "conventional_cell_by_method": {"r²SCAN": {"a_A": 3.2018, "c_A": 7.8181}, "PBEsol": {"a_A": 3.1904, "c_A": 7.8209}, "RPBE": {"a_A": 3.2311, "c_A": 7.9049}}, "primitive_cell_in_r²SCAN": {"vectors_A": [[-1.6009, 1.6009, 3.9091], [1.6009, -1.6009, 3.9091], [1.6009, 1.6009, -3.9091]], "fractional_sites": [["Mo", 0.0, 0.0, 0.0], ["Si", 0.3353, 0.3353, 0.0], ["Si", 0.6647, 0.6647, 0.0]]}, "by_method": {"r²SCAN": {"resistivity_uohm_cm": {"295 K": {"along a": 18.1, "along c": 12.2, "mean": 15.6}, "373 K": {"along a": 24.7, "along c": 16.4, "mean": 21.2}, "673 K": {"along a": 49.0, "along c": 31.9, "mean": 41.5}}, "at_295_K": {"mean_free_path_nm": {"along a": 35.7, "along c": 41.1}, "current_weighted_mean_free_path_nm": {"along a": 38.0, "along c": 42.1}}, "on_the_0_K_Fermi_surface": {"electron_phonon_coupling": 0.0888, "transport_coupling": {"along a": 0.0868, "along c": 0.0833}, "log_mean_phonon_meV": 31.4, "squared_plasma_energy_eV2": {"along a": 4.6, "along c": 6.84}}}, "PBEsol": {"resistivity_uohm_cm": {"295 K": {"along a": 17.6, "along c": 12.1, "mean": 15.3}, "373 K": {"along a": 24.0, "along c": 16.3, "mean": 20.7}, "673 K": {"along a": 47.1, "along c": 31.8, "mean": 40.6}}, "at_295_K": {"mean_free_path_nm": {"along a": 33.3, "along c": 33.9}, "current_weighted_mean_free_path_nm": {"along a": 35.8, "along c": 34.9}}, "on_the_0_K_Fermi_surface": {"electron_phonon_coupling": 0.0965, "transport_coupling": {"along a": 0.09, "along c": 0.0935}, "log_mean_phonon_meV": 30.4, "squared_plasma_energy_eV2": {"along a": 4.95, "along c": 7.73}}}, "RPBE": {"resistivity_uohm_cm": {"295 K": {"along a": 20.1, "along c": 13.4, "mean": 17.2}, "373 K": {"along a": 27.2, "along c": 17.9, "mean": 23.2}, "673 K": {"along a": 53.2, "along c": 34.8, "mean": 45.2}}, "at_295_K": {"mean_free_path_nm": {"along a": 30.8, "along c": 33.6}, "current_weighted_mean_free_path_nm": {"along a": 32.9, "along c": 34.5}}, "on_the_0_K_Fermi_surface": {"electron_phonon_coupling": 0.0957, "transport_coupling": {"along a": 0.0912, "along c": 0.0914}, "log_mean_phonon_meV": 29.4, "squared_plasma_energy_eV2": {"along a": 4.48, "along c": 6.93}}}, "r²SCAN with spin–orbit coupling": {"resistivity_uohm_cm": {"295 K": {"along a": 18.2, "along c": 12.2, "mean": 15.7}, "373 K": {"along a": 24.9, "along c": 16.4, "mean": 21.3}, "673 K": {"along a": 49.3, "along c": 31.9, "mean": 41.7}}, "at_295_K": {"mean_free_path_nm": {"along a": 35.7, "along c": 41.0}, "current_weighted_mean_free_path_nm": {"along a": 38.0, "along c": 42.0}}, "on_the_0_K_Fermi_surface": {"electron_phonon_coupling": 0.0885, "transport_coupling": {"along a": 0.0866, "along c": 0.0828}, "log_mean_phonon_meV": 31.4, "squared_plasma_energy_eV2": {"along a": 4.56, "along c": 6.78}}}}, "mean_resistivity_at_295_K": {"range_across_methods_as_percent_of_their_mean": 12.0, "over_copper's_in_the_same_functional": {"r²SCAN": 9.39, "PBEsol": 9.44, "RPBE": 9.24, "r²SCAN with spin–orbit coupling": 9.44}}, "convergence_in_r²SCAN_at_295_K": {"meshes": {"electrons": [25, 25, 25], "phonons": [5, 5, 5], "scattering": [20, 20, 20]}, "compared_with": {"electrons": [35, 35, 35], "phonons": [7, 7, 7], "scattering": [28, 28, 28]}, "largest_change_of_the_resistivity_along_an_axis_percent": 0.4}, "run_times": ["r²SCAN relaxation of the crystal, with a search for lower electronic states, in the DFT code (3 atoms): 209 s on 16 vCPUs (AMD EPYC).", "PBEsol relaxation of the crystal, with a search for lower electronic states, in the DFT code (3 atoms): 33 s on one H200.", "RPBE relaxation of the crystal, with a search for lower electronic states, in the DFT code (3 atoms): 28 s on one H200.", "r²SCAN phonons and phonon-limited resistivity, in the DFT code, 3 runs (3 atoms): 969 to 3,563 s each on 32 vCPUs (AMD EPYC).", "PBEsol phonons and phonon-limited resistivity, in the DFT code, 2 runs (3 atoms): 770 to 1,324 s each on 32 vCPUs (AMD EPYC).", "RPBE phonons and phonon-limited resistivity, in the DFT code, 2 runs (3 atoms): 552 to 773 s each on 32 vCPUs (AMD EPYC).", "r²SCAN with spin–orbit coupling phonons and phonon-limited resistivity, in the DFT code, 2 runs (3 atoms): 3,986 to 5,550 s each on 32 vCPUs (AMD EPYC)."]}